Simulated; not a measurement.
{"formula": "Ra2CuSi2O7", "space_group": "P-42_1m", "property": "band gap", "method": {"name": "HSE06, without phonons or spin–orbit coupling, but for the values that name the coupling", "program": "dft", "known_error": "In our tests on nine magnetic oxides of copper, HSE06's gap was always wider than the measured one, by 1.4 eV on average."}, "notes": ["Excitations within a partly filled d shell can absorb light far below this gap.", "That is with the moments along c, and is only an estimate, since a magnet's band edges may be other states in the two methods.", "The remaining notes are on the crystal's structure and ground state.", "Nearly all the compounds of Ra from which the hull is built are copies of like elements' compounds, so a missing competing phase is likelier than usual.", "r²SCAN can choose the wrong magnetic order, or give one to a crystal that really has none."], "caution": "The crystal's structure or ground state is in some doubt; see the notes after the results.", "structure": {"cell": {"a": 8.416, "c": 5.431}, "sites": [["Ra", "4e", 0.1677, 0.6677, 0.4916], ["Cu", "2a", 0, 0, 0], ["Si", "4e", 0.3668, 0.8668, 0.0194], ["O", "2c", 0, 0.5, 0.8795], ["O", "4e", 0.3669, 0.8669, 0.7244], ["O", "8f", 0.078, 0.1991, 0.8555]], "relaxed_in": "r²SCAN", "starting_structure": "a guess, made by putting other elements into another crystal's structure, with its cell estimated from like compounds, by learned potentials and a fit to DFT's volumes"}, "values": {"band_gap_eV": 3.86, "gap_type": "indirect, but nearly direct", "valence_top_at": "R", "conduction_bottom_at": "A", "least_direct_gap_eV": 3.88, "least_direct_gap_at": "R", "band_gap_with_spin_orbit_eV": 3.83, "sizes_of_the_largest_moments_within_atomic_spheres_μB": {"Cu": 0.77}}, "ground_state": {"method": "r²SCAN", "program": "dft", "energy_above_hull_meV_per_atom": 28, "band_gap_eV": 1.59, "band_gap_with_spin_orbit_eV": 1.56, "magnetic_order": "antiferromagnetic"}, "notes_on_the_results": {"notes": ["The gap with spin–orbit coupling is HSE06's, less the 0.03 eV that the coupling takes from the gap in r²SCAN on this structure.", "The remaining notes are on the crystal's structure and ground state.", "Another structure of this formula, one built by analogy with a form of Ba₂CuSi₂O₇, in space group C2/c, lies 7 meV per atom below the crystal."]}, "run_times": {"this_property": ["HSE06 single point with band energies (24 atoms, 8 k-points, bands at 4 k-points, spin-polarised): 72 s on 32 vCPUs (Intel Xeon)."]}}